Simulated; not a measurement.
{"formula": "CuTiF6", "space_group": "P-1", "property": "electric field gradients and quadrupole couplings", "method": {"name": "r²SCAN+U (U = 3 eV on Cu and 1.4 eV on Ti)", "program": "dft", "known_error": "In our tests on 74 crystals, none a known magnet or with a U, 83 quadrupole couplings lay typically 10% from the measured ones, but small ones can be far off, and in four salts with nearly degenerate d orbitals Fe's Mössbauer splittings were mostly 1.6 to 3 times too large."}, "notes": ["The gradients are for atoms at rest. Vzz is the tensor's principal value of largest size. A coupling is the size of eQVzz/h, for the isotope's tabulated quadrupole moment Q (Stone, IAEA, INDC(NDS)-0833, 2021). A site's number counts its element's sites in the structure's order.", "The gradients are those of the magnetic state, whose order, uneven filling of the orbitals or slight distortion can give a site a gradient or an asymmetry that the structure's symmetry forbids. Where it makes a site's atoms differ, the largest is given. An NQR line leaves out the hyperfine field of that order, which would split it.", "The remaining notes are on the crystal's structure and ground state.", "In our tests on five chlorides and bromides, the gap in r²SCAN with a U was up to 1.5 eV too narrow. We have tested no fluoride, whose gap may be several eV too narrow.", "r²SCAN+U can choose the wrong magnetic order, or give one to a crystal that really has none.", "With a U, an order of the d orbitals can distort a crystal far more than it really does."], "caution": "The crystal's structure or ground state is in some doubt; see the notes after the results.", "values": {"sites": {"Cu": {"Vzz_1e21_V_per_m2": 30.9, "asymmetry": 0.02, "Vzz_axis": "towards a neighbouring F", "isotope": "63Cu", "quadrupole_coupling_size_MHz": 164, "highest_NQR_line_MHz": 82.1}, "Ti": {"Vzz_1e21_V_per_m2": 3.58, "asymmetry": 0.1, "isotope": "49Ti", "quadrupole_coupling_size_MHz": 21.4, "highest_NQR_line_MHz": 4.58}, "F1": {"Vzz_1e21_V_per_m2": 11.5, "asymmetry": 0.2}, "F2": {"Vzz_1e21_V_per_m2": 8.18, "asymmetry": 0.17}, "F3": {"Vzz_1e21_V_per_m2": 8.34, "asymmetry": 0.25}}}, "structure": {"cell": {"a": 5.038, "b": 5.095, "c": 5.32, "alpha": 91.82, "beta": 116.54, "gamma": 119.06}, "sites": [["Cu", "1a", 0, 0, 0], ["Ti", "1g", 0, 0.5, 0.5], ["F", "2i", 0.1103, 0.8608, 0.7486], ["F", "2i", 0.1202, 0.7372, 0.2644], ["F", "2i", 0.4716, 0.6214, 0.7373]], "relaxed_in": "r²SCAN+U (U = 3 eV on Cu and 1.4 eV on Ti)", "starting_structure": "a calculated one from the Open Quantum Materials Database"}, "ground_state": {"method": "r²SCAN+U", "program": "dft", "energy_above_hull_meV_per_atom": 0, "magnetic_order": "antiferromagnetic"}, "notes_on_the_results": {"notes": ["By Löwdin's projections, Cu's d orbitals hold 9.10 electrons, and dxy + dx²−y² − (dxz + dyz)/2 − dz² is +0.84, with z along the axis of Vzz. These counts move charge from anions to cations, so they compare only between sites with like neighbours, and to about 0.03 electron. A positive imbalance makes Vzz more positive, but uneven p orbitals, which aren't counted, often outweigh it.", "The remaining notes are on the crystal's structure and ground state.", "The crystal's relaxation began in space group R-3 with 8 atoms in the primitive cell, and didn't keep that symmetry.", "The electrons with a U may settle in several states, and this is the lowest that a search found in this cell."]}, "run_times": {"this_property": ["r²SCAN+U single point with electric field gradients (16 atoms, 192 k-points, spin-polarised): 25 s on 16 vCPUs (AMD EPYC).", "r²SCAN+U single point (16 atoms, 192 k-points, spin-polarised): 29 s on 16 vCPUs (AMD EPYC).", "Together these used 14 vCPU-minutes."]}}